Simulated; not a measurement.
{"material": "amorphous Si₁₅Ge₁₂Se₇₃", "family": "selector and phase-change alloys", "design": {"base": "Se", "second": "Ge", "second_percent": 12, "third": "Si", "third_percent": 15, "fourth": null, "fourth_percent": 0}, "nominal_atomic_percent": {"Ge": 12.0, "Se": 73.0, "Si": 15.0}, "method": "One cell of this glass, which learned potentials quenched from the melt and DFT then relaxed. One cell's values scatter about the glass's. The melts were cooled under a load, which was chosen to bring six trial glasses near their measured densities. So fast a quench leaves more disorder than a real glass has, and the composition may really crystallise or unmix. VASP then calculated the cells in r²SCAN+rVV10 at one k-point, without spin. A cell counts as relaxed if no force is over 0.15 eV/Å. A learned potential proposes how the ions follow a strain or a field, and directions in which it slides are pinned. That can leave one cell's modulus a fifth too high. The moduli are Voigt's averages, an upper bound. Neighbours are counted within 0.4 Å of the sum of their covalent radii but not across four-membered rings, and their means are over the atoms. The mean bond length averages each kind of bond's median. The formation energy is from the elements' crystals and molecules, whose runs had their own cutoff and k-meshes, with no correction. The electrons' responses are plain r²SCAN's. The spectrum is of independent electrons on a finer mesh, with the empty bands raised by HSE06's shift. Tauc's line is fitted where α is 100,000 to 400,000 per cm. The index is at 1550 nm, from that spectrum alone. The index leaves out the defects' absorption, below the Tauc gap or under 0.25 eV in r²SCAN. A nearly gapless cell's index can be a fifth from the others'.", "check_against_measurements": {"summary": "Against measurements on chalcogenide films and glasses, this method's mean error, and its root-mean-square error in a change, were: density 3% low and 4% (32 cases, and 1 with no value); Young's modulus 14% low and 20% (32 cases); index 7% high and 11% (18 cases); dielectric constant κ 4% high and 24% (8 cases, and 2 with no value); Tauc gap 22% low and 29% (27 cases). Over amorphous materials of all sorts, they were 1% high and 2% for 50 bond lengths, and 1% high and 13% for 53 coordination numbers. Between like materials the Tauc gap did no better than predicting no change. There were too few cases to judge dielectric constant κ. No formation energy or thermal conductivity was compared.", "properties": {"density": {"bar": "met", "least_change_taken_as_resolved": "10%"}, "Young's modulus": {"bar": "missed, with an error in a change of 20%, against a bar of 13% and 44% for predicting no change", "least_change_taken_as_resolved": "22%"}, "refractive index": {"bar": "missed, with an error in a change of 11%, against a bar of 3.5% and 22% for predicting no change", "least_change_taken_as_resolved": "13%"}, "mean bond length": {"bar": "missed, with an error in a change of 2.7% among films, against a bar of 2% and 22% for predicting no change", "least_change_taken_as_resolved": "4%"}, "mean coordination number": {"bar": "missed, with an error in a change of 13% (15% among films), against a bar of 10% and 69% for predicting no change", "least_change_taken_as_resolved": "17%"}}, "failed": {"Tauc gap, between like materials": "an error in a change of 29%, against a bar of 9% and 24% for predicting no change"}}, "atoms_in_the_cell": {"Ge": 12, "Se": 73, "Si": 15}, "density_g_per_cm3": 3.779, "youngs_modulus_gpa": 12.466, "mean_coordination": 2.54, "mean_bond_length_angstrom": 2.332, "formation_energy_ev_per_atom": -0.26, "static_dielectric_constant": 6.606, "refractive_index": 2.277, "tauc_gap_ev": 1.723, "bulk_modulus_gpa": 10.574, "shear_modulus_gpa": 4.782, "electronic_dielectric_constant": 5.168, "hse06_gap_between_levels_at_gamma_ev": 2.013, "failures": [], "structure_from_the_learned_potential": {"cubic_cell_side_angstrom": 14.556, "positions_angstrom": {"Ge": [[8.744, 14.132, 11.635], [10.779, 14.269, 3.789], [1.8, 2.034, 4.966], [0.766, 6.041, 11.556], [13.463, 3.612, 6.058], [5.393, 0.13, 10.175], [7.835, 14.092, 3.09], [2.199, 13.489, 9.405], [14.138, 3.631, 13.56], [6.832, 5.098, 14.056], [6.2, 2.035, 1.268], [14.333, 3.714, 2.522]], "Se": [[14.439, 5.096, 4.469], [3.954, 10.78, 0.635], [2.148, 1.277, 9.077], [13.384, 4.571, 8.225], [10.196, 13.682, 13.494], [2.578, 4.111, 5.897], [1.322, 1.907, 2.647], [6.45, 14.232, 12.254], [1.1, 3.723, 11.756], [12.933, 11.536, 13.88], [6.948, 9.917, 2.625], [2.116, 7.306, 13.056], [7.876, 3.7, 1.112], [0.658, 12.103, 2.09], [3.541, 10.037, 10.862], [1.125, 12.882, 11.44], [4.497, 4.649, 14.017], [11.188, 3.402, 5.452], [11.04, 10.557, 12.874], [8.873, 3.903, 8.077], [9.863, 0.353, 7.248], [10.175, 1.368, 14.401], [9.469, 12.421, 3.048], [3.544, 5.995, 3.818], [0.871, 12.158, 7.965], [4.623, 3.312, 6.864], [6.975, 7.354, 0.233], [0.542, 8.463, 3.069], [12.358, 2.577, 8.967], [5.451, 8.599, 5.781], [9.144, 7.727, 14.032], [7.371, 6.284, 3.999], [12.189, 12.663, 9.873], [4.451, 12.798, 9.11], [6.237, 13.38, 4.677], [3.533, 10.78, 4.125], [3.274, 0.337, 5.731], [6.994, 14.396, 0.91], [12.012, 3.366, 2.034], [9.134, 9.488, 5.33], [12.672, 14.268, 2.351], [12.117, 4.464, 12.619], [10.111, 7.278, 1.636], [12.32, 6.766, 1.172], [14.45, 1.458, 6.209], [0.604, 5.0, 0.702], [13.819, 9.631, 10.374], [9.132, 1.419, 3.73], [4.549, 2.31, 14.135], [13.327, 9.334, 6.313], [5.31, 7.047, 10.953], [6.443, 3.715, 10.849], [3.609, 1.524, 10.922], [0.211, 12.073, 4.413], [3.559, 14.179, 2.031], [8.843, 12.698, 9.73], [8.064, 5.037, 12.002], [14.287, 9.65, 14.15], [5.427, 2.35, 3.504], [10.148, 9.27, 9.823], [9.645, 1.633, 10.847], [12.11, 7.405, 5.579], [1.782, 6.796, 9.563], [4.1, 7.477, 1.956], [11.631, 13.99, 6.016], [5.29, 5.532, 7.237], [13.024, 6.56, 12.03], [12.046, 10.17, 2.747], [7.155, 10.204, 12.207], [10.043, 7.677, 6.555], [6.706, 1.049, 8.429], [6.798, 9.755, 8.755], [14.027, 1.327, 14.081]], "Si": [[4.654, 0.247, 3.925], [7.938, 2.528, 9.64], [4.66, 9.629, 2.496], [5.385, 6.418, 5.127], [13.406, 8.789, 1.564], [13.81, 9.995, 4.186], [11.774, 10.591, 10.719], [12.188, 1.394, 0.915], [5.688, 9.274, 10.693], [3.169, 7.802, 11.098], [10.595, 2.534, 7.468], [8.298, 10.557, 10.27], [7.284, 8.529, 4.408], [2.937, 11.983, 2.295], [14.314, 11.836, 9.942]]}}, "structure_relaxed_by_dft": {"cubic_cell_side_angstrom": 14.582, "positions_angstrom": {"Ge": [[8.743, 14.173, 11.702], [10.795, 14.283, 3.822], [1.81, 2.068, 5.005], [0.789, 5.992, 11.553], [13.505, 3.594, 6.107], [5.412, 0.146, 10.19], [7.836, 14.113, 3.091], [2.217, 13.524, 9.407], [14.161, 3.64, 13.65], [6.831, 5.116, 14.082], [6.166, 2.057, 1.297], [14.33, 3.735, 2.556]], "Se": [[14.448, 5.111, 4.515], [3.996, 10.838, 0.574], [2.158, 1.295, 9.107], [13.424, 4.503, 8.3], [10.141, 13.671, 13.604], [2.563, 4.174, 5.916], [1.319, 1.95, 2.677], [6.443, 14.279, 12.288], [1.125, 3.683, 11.86], [12.898, 11.557, 13.957], [6.943, 9.988, 2.568], [2.135, 7.329, 12.996], [7.834, 3.731, 1.151], [0.648, 12.082, 2.04], [3.52, 10.002, 10.722], [1.176, 12.899, 11.456], [4.497, 4.646, 13.988], [11.221, 3.377, 5.507], [11.026, 10.574, 12.912], [8.95, 3.893, 8.175], [9.916, 0.31, 7.296], [10.143, 1.318, 14.524], [9.484, 12.445, 3.027], [3.603, 6.015, 3.801], [0.823, 12.248, 7.969], [4.605, 3.395, 6.915], [6.963, 7.378, 0.203], [0.584, 8.414, 2.997], [12.441, 2.478, 8.977], [5.46, 8.669, 5.729], [9.135, 7.669, 13.937], [7.427, 6.373, 3.967], [12.218, 12.752, 9.975], [4.476, 12.843, 9.098], [6.243, 13.38, 4.687], [3.511, 10.745, 4.069], [3.291, 0.376, 5.775], [6.956, 14.432, 0.926], [12.002, 3.376, 2.061], [9.152, 9.598, 5.277], [12.721, 14.319, 2.423], [12.171, 4.456, 12.636], [10.09, 7.425, 1.553], [12.288, 6.746, 1.19], [14.489, 1.44, 6.233], [0.582, 5.05, 0.749], [13.824, 9.695, 10.396], [9.135, 1.398, 3.787], [4.509, 2.311, 14.195], [13.453, 9.229, 6.279], [5.353, 7.054, 10.902], [6.481, 3.715, 10.933], [3.621, 1.534, 10.945], [0.242, 12.053, 4.366], [3.504, 14.203, 2.081], [8.875, 12.754, 9.795], [8.111, 5.069, 12.054], [14.245, 9.655, 14.151], [5.427, 2.341, 3.549], [10.172, 9.357, 9.799], [9.688, 1.628, 10.93], [12.077, 7.382, 5.597], [1.828, 6.665, 9.524], [4.149, 7.471, 1.897], [11.656, 13.958, 6.042], [5.309, 5.618, 7.225], [13.104, 6.549, 12.129], [12.093, 10.127, 2.774], [7.12, 10.214, 12.186], [10.035, 7.811, 6.562], [6.748, 1.078, 8.466], [6.838, 9.808, 8.719], [14.031, 1.325, 14.16]], "Si": [[4.65, 0.23, 3.956], [7.976, 2.528, 9.723], [4.669, 9.64, 2.423], [5.439, 6.476, 5.106], [13.414, 8.746, 1.546], [13.903, 9.934, 4.153], [11.779, 10.654, 10.762], [12.189, 1.384, 0.962], [5.691, 9.291, 10.631], [3.192, 7.763, 11.018], [10.642, 2.497, 7.522], [8.304, 10.604, 10.278], [7.309, 8.617, 4.365], [2.931, 11.978, 2.256], [14.331, 11.896, 9.973]]}}, "run_times": ["melt and quench on a learned NEP in LAMMPS, and an anneal on PET-MAD-S 1.6, 6 runs (100 atoms): 1,005 to 1,084 s each on 4 vCPUs (AMD EPYC).", "r²SCAN+rVV10 relaxation in VASP, 6 runs (100 atoms): 519 to 5,241 s each on 16 vCPUs (AMD EPYC).", "r²SCAN response to a field in VASP, 4 runs (100 atoms): 1,180 to 2,744 s each on 16 vCPUs (AMD EPYC, Intel Xeon).", "r²SCAN+rVV10 force constants in VASP, 4 runs (100 atoms): 448 to 834 s each on 16 vCPUs (AMD EPYC).", "r²SCAN+rVV10 elastic constants in VASP, 6 runs (100 atoms): 854 to 1,396 s each on 16 vCPUs (AMD EPYC, Intel Xeon).", "HSE06 levels in VASP, 4 runs (100 atoms): 150 to 248 s each on 16 vCPUs (AMD EPYC, Intel Xeon).", "r²SCAN optical spectrum in VASP, 4 runs (100 atoms): 599 to 953 s each on 16 vCPUs (AMD EPYC)."]}